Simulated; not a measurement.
{"formula": "K3HoY2Se6", "space_group": "C2/m", "property": "relaxed structure and formation energy", "method": {"name": "r²SCAN+rVV10", "program": "our DFT code"}, "notes": ["A learned potential took the relaxation's first steps, and DFT finished it. No distortion of lower symmetry was looked for, except any that an order of spins or orbitals brings, so the crystal may be unstable against one.", "The hull is built from a list of measured and predicted phases of these elements, in the same method. Most of those were relaxed by a learned potential and then loosely by DFT, which in a few left the potential's cell as it was.", "A label such as K1 counts that element's sites, in the structure's order.", "The formation energy is relative to bcc K, hcp Ho (taken without spin, though weak 5d moments would lower that metal by about 20 meV per atom in r²SCAN with 4f frozen), hcp Y (ferromagnetic in r²SCAN+rVV10, unlike the real metal; the moments lower that metal by about 40 meV per Y atom) and trigonal Se.", "Our list of phases has no other structure of this formula, so none was compared.", "Ho is calculated as trivalent, with its 4f electrons held in the core, so their moment and levels are left out. Its PAW file is pslibrary's, regenerated with an added f projector that was set by agreement with VASP.", "Holding 4f in the core leaves false steps in formation energy from one lanthanide to the next. The energy above the hull mostly cancels these steps. A frozen 4f shell overstates the lanthanides' contraction. In our r²SCAN tests against measured cells, insulators' volumes were typically 2% too large with Pr or Nd and 1 to 2% too small with Dy to Tm, against 0.5% too large with Y, La or Lu.", "The gap in r²SCAN+rVV10 is usually too narrow, but the 4f levels that are left out, above all Pr's and Tb's, can really lie inside a wide gap, and make the real one narrower still."], "structure": {"cell": {"a": 7.218, "b": 12.503, "c": 7.927, "beta": 107.67}, "sites": [["K", "2a", 0, 0, 0], ["K", "4g", 0, 0.333, 0], ["Ho", "2d", 0, 0.5, 0.5], ["Y", "4h", 0, 0.1666, 0.5], ["Se", "4i", 0.2377, 0, 0.7077], ["Se", "8j", 0.235, 0.3342, 0.7075]], "relaxed_in": "r²SCAN+rVV10", "before_relaxation": {"source": "a calculated one from the Alexandria database", "space_group": "C2/m", "cell": {"a": 7.292, "b": 12.63, "c": 8.057, "beta": 107.56}, "sites": [["K", "2a", 0, 0, 0], ["K", "4g", 0, 0.3331, 0], ["Ho", "2d", 0, 0.5, 0.5], ["Y", "4h", 0, 0.1666, 0.5], ["Se", "4i", 0.2364, 0, 0.7051], ["Se", "8j", 0.2343, 0.334, 0.705]]}}, "values": {"formation_energy_eV_per_atom": -2.058, "energy_above_hull_meV_per_atom": 0, "band_gap_eV": 2.27, "gap_is_direct": false, "least_direct_gap_eV": 2.77, "density_g_per_cm3": 4.55, "volume_Å3_per_atom": 28.4, "magnetic_order_without_4f_moments": "none", "dimensions_of_bonding": 3, "is_polar": false, "nearest_neighbours_Å": {"Ho–Se": 2.86, "Y–Se": 2.88, "K–Se": 3.26}, "neighbours": {"K1": "6 Se (4 at 3.26 and 2 at 3.27 Å) [KSe₆ octahedron, angles 79 to 101°]", "K2": "6 Se (4 at 3.26 and 2 at 3.27 Å) [KSe₆ octahedron, angles 79 to 101°]", "Ho": "6 Se at 2.86 Å [HoSe₆ octahedron]", "Y": "6 Se at 2.88 Å [YSe₆ octahedron, angles 87 to 93°]", "Se1": "1 Ho at 2.86 Å, 2 Y at 2.88 Å and 3 K (2 at 3.26 and 1 at 3.27 Å)", "Se2": "1 Ho at 2.86 Å, 2 Y at 2.88 Å and 3 K (2 at 3.26 and 1 at 3.27 Å)"}, "lowest_mixture_of_other_formulas": [{"formula": "KYSe2", "space_group": "R-3m", "share_of_atoms": 0.667, "formation_energy_eV_per_atom": -2.06, "structure_is_by_analogy": true}, {"formula": "KHoSe2", "space_group": "R-3m", "share_of_atoms": 0.333, "formation_energy_eV_per_atom": -2.055, "structure_is_by_analogy": true}], "energy_above_that_mixture_meV_per_atom": 0}, "notes_on_the_results": {"notes": ["Through its 6 Se, Ho shares edges with 6 Y. Through its 6 Se, Y shares edges with 3 Ho and 3 Y. That count leaves out K.", "No moments survive from a start with parallel spins.", "The band gap is indirect, from Γ to the zone-boundary point k = (0.5, 0.5, −0.5). The least direct gap lies at a point near k = (0, 0.85, 0). Here k is in the reciprocal axes of the conventional cell."], "on_the_method": {"known_error": "On compounds with a large volume per atom in our tests, it missed measured formation enthalpies by 0.06 eV per atom and volumes by 1.7% on average. Its competing phases and elements may have used any of our builds. Put on one zero, their energies agreed within 0.13 meV per atom in nine of ten, but about one magnetic run in fifty ended in another state."}}, "run_times": {"relaxation_and_ground_state": ["The learned potential PET-OMat, first guess at the structure, which DFT may not use (12 atoms): 9 s on 4 vCPUs (AMD EPYC).", "Our DFT code, r²SCAN+rVV10 single point (12 atoms, 30 k-points, spin-polarised): 19 s on 4 vCPUs (Intel Xeon).", "Our DFT code, r²SCAN+rVV10 single point (12 atoms, 108 k-points): 12 s on 16 vCPUs (Intel Xeon).", "Our DFT code, r²SCAN+rVV10 relaxation (12 atoms, 30 k-points, 5 steps): 7 s on 16 vCPUs (Intel Xeon).", "Our DFT code, r²SCAN+rVV10 single point with band energies, 3 runs (12 atoms, 30 k-points): from 12 s (bands at 47 k-points) to 17 s (bands at 69 k-points) on 16 vCPUs (Intel Xeon), summing to 41 s.", "Together these used 18 vCPU-minutes."]}}